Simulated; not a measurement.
{"material": "amorphous Ge₂₅Sb₂₀Te₅₅", "nominal_atomic_percent": {"Ge": 25.0, "Sb": 20.0, "Te": 55.0}, "how_its_cells_were_made": "A learned potential (a NEP) cooled 6 melts of about 100 atoms (starting temperature 1200 K) at 0.7 to 6.3 K/ps, under 0.3 GPa, and another, PET-MAD, annealed them. VASP, in r²SCAN+rVV10 without spin, then relaxed each glass's atoms and volume at 0 K. The melts were cooled under a load, which was chosen to bring six trial glasses near their measured densities. So fast a quench leaves more disorder than a real glass has, and the composition may really crystallise or unmix.", "cell": "Number 6 of 6. One cell's values scatter about the glass's.", "atoms_in_the_cell": {"Ge": 25, "Sb": 20, "Te": 55}, "structure": {"method": "A learned potential's quench, last relaxed in r²SCAN+rVV10 by our DFT code.", "cubic_cell_side_angstrom": 14.848, "positions_angstrom": {"Ge": [[2.73, 6.1, 1.77], [9.86, 3.48, 3.57], [1.19, 13.24, 1.53], [7.85, 8.56, 8.48], [2.17, 10.31, 3.75], [4.05, 6.39, 14.51], [11.19, 6.8, 9.01], [3.85, 9.73, 7.02], [3.19, 10.63, 10.93], [0.76, 1.51, 8.59], [11.86, 4.84, 10.39], [7.01, 10.0, 4.17], [13.66, 11.17, 14.57], [8.87, 1.59, 5.08], [13.37, 2.93, 5.03], [4.52, 13.81, 2.25], [9.2, 10.61, 7.72], [14.34, 5.03, 10.69], [6.73, 9.91, 13.81], [3.85, 14.69, 9.67], [12.14, 6.39, 4.77], [6.29, 14.72, 10.23], [4.71, 3.11, 1.51], [4.78, 7.25, 10.78], [13.51, 1.47, 10.28]], "Sb": [[4.12, 6.37, 4.16], [3.6, 3.59, 9.7], [9.66, 10.61, 1.07], [7.6, 4.59, 9.33], [8.21, 14.81, 0.69], [11.92, 2.99, 13.91], [7.66, 6.81, 2.08], [14.29, 9.99, 8.8], [1.3, 13.53, 12.34], [5.37, 2.74, 4.16], [8.96, 2.66, 12.51], [2.16, 13.52, 5.87], [13.24, 4.14, 1.44], [8.59, 14.6, 8.48], [7.43, 11.26, 11.59], [0.56, 7.37, 11.87], [9.13, 12.72, 4.55], [14.1, 6.76, 14.52], [12.12, 13.42, 13.95], [12.65, 12.19, 7.78]], "Te": [[2.45, 8.44, 9.45], [10.42, 12.09, 9.54], [3.46, 1.49, 7.65], [4.27, 11.81, 4.89], [9.21, 6.46, 7.32], [2.37, 12.58, 9.09], [6.2, 8.41, 6.28], [11.19, 10.6, 5.91], [5.61, 13.23, 12.34], [14.31, 0.86, 6.35], [10.64, 14.63, 6.02], [2.1, 0.15, 3.26], [5.07, 0.86, 0.24], [11.17, 5.92, 2.18], [5.08, 5.54, 8.25], [6.92, 11.62, 1.01], [3.24, 12.02, 0.58], [2.97, 3.8, 5.07], [0.21, 0.07, 14.62], [0.84, 10.47, 13.06], [7.17, 1.89, 7.09], [2.84, 5.4, 12.35], [5.58, 9.99, 9.82], [4.38, 8.8, 13.4], [12.4, 1.78, 2.88], [13.44, 7.49, 7.78], [14.23, 11.52, 2.27], [11.27, 5.55, 12.86], [14.49, 2.94, 12.37], [11.25, 4.09, 6.11], [12.25, 8.93, 14.67], [10.23, 11.42, 13.19], [10.87, 2.39, 10.11], [7.25, 14.78, 3.64], [7.32, 12.45, 7.03], [0.9, 7.92, 1.67], [13.05, 9.51, 11.31], [2.14, 3.64, 1.14], [6.13, 4.84, 14.83], [10.39, 8.43, 10.85], [13.46, 13.75, 11.16], [2.22, 8.05, 5.43], [0.86, 4.26, 8.51], [2.72, 1.07, 11.71], [14.59, 5.14, 4.41], [7.52, 6.31, 11.5], [6.22, 2.41, 11.22], [0.37, 11.4, 5.62], [7.32, 4.84, 4.43], [8.59, 8.21, 14.35], [8.98, 2.73, 0.75], [9.31, 14.76, 12.6], [5.4, 8.56, 2.42], [9.29, 8.57, 3.76], [10.65, 13.46, 1.89]]}}, "density": {"method": "The volume that VASP's r²SCAN+rVV10 gave after the learned potential's quench.", "known_error": "It was about 4% under the measured density in 32 chalcogenide glasses and films.", "g_per_cm3": 5.72}, "thermal_conductivity": {"method": "Calculated by the harmonic theory of Allen and Feldman, in r²SCAN+rVV10 without spin, by our plane-wave PAW DFT code. That relaxed the cell's atoms again at its volume, to 0.003 eV/Å, and found its force constants by perturbation theory, at 300 eV and Γ. They were interpolated to 4×4×4 wavevectors. The long-ranged forces of the Born charges are left out in this cell, where the filled and empty levels at that k-point, which may be a defect's, lie within 0.5 eV, and the levels there are smeared by 0.05 eV. A mode's diffusivity sums its couplings to the others by the heat flux, and we gave that sum's delta function a Gaussian's standard deviation of 0.29 meV, which is four spacings of the lower half of the modes. The modes have Bose–Einstein statistics, and the structure is frozen at every temperature. Anharmonicity, the long free paths of sound waves, any electrons' heat and a film's interfaces are left out.", "known_error": "It usually reads low, and it failed its check on changes. For about 35 chalcogenide glasses and films at room temperature, it gave a median of about 0.75 of the measured value, and 0.6 to 1.15 for eight in ten. Most bulk selenides read about 0.7, as did Ge₂Sb₂Te₅, the best-measured film, while one laboratory's films and two Te-rich glasses mostly read high. It followed the changes among bulk Ge–Ga–Se glasses, but among like tellurides it did worse than assuming none. Other temperatures are unchecked, and many such glasses soften or crystallise below 600 K.", "cautions": ["Some of these results are doubtful; see the notes after them."], "at_300_k_w_per_m_k": 0.166, "along_x_y_and_z_at_300_k_w_per_m_k": [0.17, 0.155, 0.175], "by_temperature_w_per_m_k": {"100 K": 0.156, "150 K": 0.162, "200 K": 0.165, "250 K": 0.166, "300 K": 0.166, "400 K": 0.167, "500 K": 0.167, "600 K": 0.168}, "notes_on_the_results": {"cautions": ["In this cell, some interpolated modes away from Γ are imaginary, and are left out."]}}, "notes_on_the_results": {"remarks": ["4 of the 6 melts showed Bragg peaks at first, and ended amorphous only when cooled again, faster."]}, "run_times": ["r²SCAN+rVV10 relaxation, perturbation theory and Allen–Feldman sums in our DFT code (100 atoms): 3,190 s on 16 vCPUs (AMD EPYC)."]}